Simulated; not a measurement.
{"formula": "ZrSiSe", "space_group": "P4/nmm", "property": "dilute substitutional solute", "of": {"solute": "Ca"}, "method": {"name": "r²SCAN supercell, relaxed in a fixed cell and corrected for its strain", "program": "dft", "known_error": "In pure non-magnetic metals, plain r²SCAN missed 22 measured heats of solution by 0.13 eV on average and up to 0.5, 32 changes of volume by 0.6 Å³ and up to 3.8, with transition metals' the worst, and 18 bindings with a vacancy by 0.07 eV and up to 0.2, and all three heats at saturation were 0.3 to 0.7 eV too high; no compound was checked."}, "notes": ["One atom of Ca took the place of one of Zr or Se or Si in a supercell of 48 atoms that repeats every 10.2 Å, and the atoms were relaxed in the fixed cell. Each of three unlike sites was calculated."], "values": {"replaces": "Zr", "heat_of_solution_from_its_element_eV": -1.53, "chemical_potential_of_the_replaced_atom_for_that_heat_from_its_element_eV": -2.5, "heat_of_solution_at_saturation_eV": 2.01, "change_of_volume_Å3_per_solute_atom": 7.6}, "structure": {"origin_choice": 2, "cell": {"a": 3.604, "c": 8.681}, "sites": [["Zr", "2c", 0.25, 0.25, 0.2485], ["Si", "2a", 0.75, 0.25, 0], ["Se", "2c", 0.25, 0.25, 0.6301]], "relaxed_in": "r²SCAN", "starting_structure": "a measured one from the Crystallography Open Database"}, "ground_state": {"method": "r²SCAN", "program": "dft", "energy_above_hull_meV_per_atom": 0, "magnetic_order": "none"}, "notes_on_the_results": {"notes": ["Its heat of solution on Zr is −1.53 eV, counted from fcc Ca (space group Fm-3m), so dissolving it gives off heat. That is for the growth of the host that favours the solute most, with a chemical potential, counted from the element at 0 K, of −2.50 eV for Zr, in equilibrium with elemental Si and solid ZrSe₂ from the Materials Project. The heat would be 2.41 eV on Se and 3.16 eV on Si, in the growth that favours each. So those differences needn't be site preferences. The Ca prefers the site of Zr to that of Se by 4.47 eV where the host is grown poorest in Zr, and the site of Zr to that of Se by 2.94 eV where it is poorest in Se or Si. At saturation the heat on Zr is 2.01 eV, with chemical potentials, counted from the elements at 0 K, of −3.01 eV for Ca and −1.97 eV for Zr, in equilibrium with elemental Si and solid CaSe from the Materials Project. The higher the heat at saturation, the less dissolves.", "With the Ca on Zr, relaxing moves the nearest atoms: 4 Se by 0.10 Å outwards; 4 Si by 0.01 Å outwards. The Ca ends 0.24 Å off the site, and as nearest neighbours has 5 Se at 2.78 to 3.10 Å and 4 Si at 3.00 Å. By the cell's stress and the host's bulk modulus, each atom of Ca would swell the crystal by 7.6 Å³, or 41% of a mean atom's volume. For the fixed cell's strain, 0.02 eV has been taken off its energy there. This state has no moments, and no run started with one on the solute.", "On Se the Ca would change the volume by +9.9 Å³, ends 0.70 Å off the site, and has 5 Zr at 2.88 to 3.21 Å and 4 Se at 2.93 Å. On Si it would change the volume by +17.1 Å³, and has 4 Si at 2.70 Å and 4 Zr at 3.00 Å.", "No site between the atoms was calculated. Each cell was relaxed again after the Ca had been pushed 0.3 Å off its place, so that no symmetry could hold it. That gained no more than 0.02 eV. A lower form may still have been missed. Zero-point motion and the entropy of vibrations are left out."]}, "run_times": {"this_property": ["Choice of a supercell: 3 s on 16 vCPUs (AMD EPYC).", "r²SCAN single point, 3 runs (6 atoms, 1,600 k-points): 13 to 14 s each on 4 vCPUs (AMD EPYC), summing to 40 s.", "r²SCAN single point, 6 runs (48 atoms): from 23 s (16 k-points, spin-polarised) to 64 s (200 k-points) on 16 vCPUs (AMD EPYC), summing to 4.3 min.", "r²SCAN relaxation in a fixed cell, 9 runs (48 atoms, 16 k-points): from 19 s (6 steps) to 53 s (5 steps) on 16 vCPUs (AMD EPYC), summing to 4.3 min.", "Together these used 2.4 vCPU-hours.", "Its runs, timed or not, include those on the perfect crystal, but not any shared ones behind its elements' energies and its competing phases."]}}